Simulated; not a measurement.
{"formula": "Ba12Pt2Au5", "space_group": "C2/m", "property": "magnetic ground state among collinear orders", "method": {"name": "r²SCAN", "program": "dft", "known_error": "On metals with no moment on V to Ni or in an f shell in our tests, it told rightly whether a magnet has a net moment or is an antiferromagnet in 4 of 7, gave moments to 7 of 18 that have no magnetic order, and made weak magnets' moments several times too large. Its competing phases and elements may have used any of our builds. Put on one zero, their energies agreed within 0.13 meV per atom in nine of ten, but about one magnetic run in fifty ended in another state."}, "notes": ["The values with spin–orbit coupling rest on a further run, with no atom moved and the spins started along c. All the others leave it out.", "The polarisation is averaged over about 0.1 eV.", "This is the lowest state found from two collinear starts."], "caution": "Some of these results are doubtful; see the notes after them.", "values": {"magnetic_order": "ferromagnetic", "kind_of_order_is_decided_in_this_method": false, "net_moment_μB_per_formula_unit": 0.78, "magnetisation_T": 0.011, "spin_polarisation_at_fermi_level_percent": 1, "with_spin_orbit": {"net_spin_moment_μB_per_formula_unit": 0.54}, "without_it_on_the_same_k_points": {"net_spin_moment_μB_per_formula_unit": 0.74}}, "structure": {"cell": {"a": 16.97, "b": 9.015, "c": 11.574, "beta": 107.44}, "sites": [["Ba", "4i", 0.0516, 0, 0.8356], ["Ba", "4i", 0.4667, 0, 0.1667], ["Ba", "8j", 0.1333, 0.2459, 0.515], ["Ba", "8j", 0.184, 0.2546, 0.1464], ["Pt", "4g", 0, 0.2465, 0], ["Au", "2c", 0, 0, 0.5], ["Au", "4i", 0.2583, 0, 0.0144], ["Au", "4i", 0.2954, 0, 0.6316]], "relaxed_in": "r²SCAN", "starting_structure": "a calculated one from the Alexandria database"}, "ground_state": {"method": "r²SCAN", "program": "dft", "energy_above_hull_meV_per_atom": 45}, "notes_on_the_results": {"notes": ["The magnetic order is undecided, since no order with opposed spins was tried. The values are for parallel spins. The moment lies between the atoms. DFT often gives a metal weak moments that the real one lacks, so this one's may not be real."]}}